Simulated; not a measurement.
{"formula": "FeRuP4", "space_group": "P2/m", "property": "Seebeck coefficient against doping and temperature", "of": {"carriers": "holes"}, "method": {"name": "Boltzmann equation at a constant relaxation time, on r²SCAN's bands with spin–orbit coupling", "program": "The DFT code and BoltzTraP2 26.3.1", "known_error": "In our tests on 18 doped crystals with gaps under 1 eV in r²SCAN, it missed 76 measured coefficients by 24 μV/K in the median, and nine in ten by under 100."}, "notes": ["BoltzTraP2 interpolated the bands from 550 k-points that symmetry leaves distinct, and misses further points near the edges by about 1 meV.", "The undoped values hang on the gap, and the coefficient above all on the assumption that electrons and holes have the same relaxation time. At 300 K they hold only for a perfect crystal, since a real one's defects can outnumber so few carriers.", "Each mass is that of one parabolic band with as many holes and the same conductivity or Seebeck coefficient. Those are of the holes alone, and count the undoped crystal's own among them.", "The values without an axis are for grains of all orientations side by side. In so low a symmetry the axes are the conductivity's principal ones, which are found anew at each doping and temperature.", "While one sign of carrier conducts, the coefficient depends on how the relaxation time changes with energy, and not on its length. The second set of values has scattering in proportion to the density of states, which in doped crystals missed measurements by more, nearly always falling short, and sometimes had the wrong sign.", "Doping only moves the Fermi level in the static crystal's bands, which is crude at 10²¹ per cm³. Phonon drag and polarons are left out, and whether the crystal can be so doped or so heated isn't calculated.", "The remaining notes are on the crystal's structure and ground state.", "r²SCAN puts the magnetic metals Cr, Fe and Co too low in energy beside many of their compounds, so one that has been made can seem unstable, most of all where that element is among its competing phases."], "caution": "Some of these results are doubtful; see the notes after them.", "structure": {"cell": {"a": 5.023, "b": 2.82, "c": 5.771, "beta": 90.04}, "sites": [["Fe", "1a", 0, 0, 0], ["Ru", "1h", 0.5, 0.5, 0.5], ["P", "2m", 0.1584, 0, 0.6349], ["P", "2n", 0.3247, 0.5, 0.1221]], "relaxed_in": "r²SCAN", "starting_structure": "a calculated one from the Open Quantum Materials Database"}, "values": {"net_doping_per_cm3": [1e+18, 1e+19, 1e+20, 1e+21], "seebeck_coefficient_microvolt_per_K": {"300 K": [587, 391, 214, 85], "600 K": [211, 466, 319, 149], "900 K": [70, 136, 332, 194]}, "seebeck_coefficient_with_scattering_by_density_of_states_microvolt_per_K": {"300 K": [464, 270, 112, 30], "600 K": [189, 369, 217, 71], "900 K": [39, 91, 242, 112]}, "seebeck_coefficient_by_axis_microvolt_per_K": {"best conducting": {"300 K": [591, 396, 220, 95], "600 K": [139, 498, 335, 169], "900 K": [23, 162, 373, 216]}, "second": {"300 K": [581, 385, 207, 73], "600 K": [307, 425, 299, 122], "900 K": [152, 123, 271, 158]}, "third": {"300 K": [587, 391, 212, 81], "600 K": [207, 460, 312, 140], "900 K": [41, 109, 320, 185]}}, "conductivity_over_relaxation_time_1e18_per_ohm_m_s": {"300 K": [0.037, 0.36, 3.4, 27], "600 K": [0.12, 0.3, 2.7, 23], "900 K": [0.99, 1.0, 2.4, 19]}, "conductivity_over_relaxation_time_by_axis_1e18_per_ohm_m_s": {"best conducting": {"300 K": [0.046, 0.46, 4.3, 36], "600 K": [0.15, 0.4, 3.7, 34], "900 K": [1.3, 1.3, 3.5, 30]}, "second": {"300 K": [0.037, 0.37, 3.4, 24], "600 K": [0.11, 0.28, 2.5, 19], "900 K": [0.98, 1.0, 2.0, 14]}, "third": {"300 K": [0.027, 0.27, 2.5, 20], "600 K": [0.084, 0.22, 2.0, 16], "900 K": [0.72, 0.74, 1.7, 13]}}, "undoped_seebeck_coefficient_microvolt_per_K": {"300 K": 222, "600 K": 101, "900 K": 62}, "undoped_seebeck_coefficient_with_scattering_by_density_of_states_microvolt_per_K": {"300 K": 392, "600 K": 102, "900 K": 33}, "undoped_seebeck_coefficient_by_axis_microvolt_per_K": {"best conducting": {"300 K": -20, "600 K": -28, "900 K": 8}, "second": {"300 K": 567, "600 K": 285, "900 K": 154}, "third": {"300 K": 228, "600 K": 98, "900 K": 33}}, "undoped_conductivity_over_relaxation_time_1e18_per_ohm_m_s": {"300 K": 0.0003, "600 K": 0.11, "900 K": 0.99}, "undoped_conductivity_over_relaxation_time_by_axis_1e18_per_ohm_m_s": {"best conducting": {"300 K": 0.00041, "600 K": 0.15, "900 K": 1.3}, "second": {"300 K": 0.00028, "600 K": 0.1, "900 K": 0.97}, "third": {"300 K": 0.00023, "600 K": 0.08, "900 K": 0.72}}, "undoped_carriers_of_each_sign_per_cm3": {"300 K": 5000000000000000.0, "600 K": 2.3e+18, "900 K": 2.5e+19}, "fermi_level_below_the_valence_band_top_eV": {"300 K": [-0.1, -0.04, 0.03, 0.14], "600 K": [-0.23, -0.16, -0.04, 0.11], "900 K": [-0.24, -0.23, -0.13, 0.07]}, "conductivity_mass_in_electron_masses": {"300 K": [0.77, 0.77, 0.83, 1.1], "600 K": [1.0, 1.0, 1.0, 1.2], "900 K": [1.3, 1.3, 1.3, 1.5]}, "seebeck_mass_in_electron_masses": {"300 K": [2.1, 2.1, 2.3, 3.0], "600 K": [2.7, 2.7, 2.8, 3.0], "900 K": [2.9, 2.9, 3.0, 3.1]}, "highest_power_factor_over_relaxation_time_1e10_W_per_m_K2_s": {"300 K": 20, "600 K": 51, "900 K": 72}, "doping_at_that_power_factor_per_cm3": {"300 K": 5e+20, "600 K": 1e+21, "900 K": 1e+21}, "seebeck_coefficient_at_that_power_factor_microvolt_per_K": {"300 K": 112, "600 K": 149, "900 K": 194}, "gap_of_these_bands_eV": 0.49}, "ground_state": {"method": "r²SCAN", "program": "dft", "energy_above_hull_meV_per_atom": 22, "magnetic_order": "none"}, "notes_on_the_results": {"notes": ["The undoped crystal's own electrons and holes change the coefficient by 10 μV/K or more up to 10¹⁹ per cm³ at 600 K and up to 10²⁰ at 900 K, and the second set's often at heavier doping and lower temperature too. Those values hang on the gap, and on giving electrons and holes the same relaxation time. r²SCAN usually makes a gap too narrow. HSE06 gives these bands a gap of 1.11 eV.", "The bands have a gap of 0.49 eV, against a gap of 0.48 eV without spin–orbit coupling.", "Within 0.3 eV of their top, the valence bands have maxima at the zone-boundary point k = (0.5, 0.5, −0.5) (one valley), at a point near k = (0.5, 0.14, −0.5) (2 valleys, 0.01 eV lower), at a point near k = (0, 0.17, 0.5) (2 valleys, 0.04 eV lower) and at the zone-boundary point k = (0, 0.5, 0.5) (one valley, 0.12 eV lower). Here k is in the reciprocal axes of the conventional cell. Valleys with a barrier of under 15 meV between them count as one.", "The highest power factor is sought among the dopings of 10¹⁷ to 10²¹ per cm³ that give the coefficient the carriers' own sign, and leave the Fermi level within 0.5 eV of the gap. At 600 and 900 K it is still rising at one of those limits.", "The remaining notes are on the crystal's structure and ground state.", "In r²SCAN, a gap as narrow as this crystal's is often half the real one, or less."]}, "run_times": {"this_property": ["r²SCAN+SOC single point with band energies, 3 runs (6 atoms, 216 k-points): from 7 s (bands at 136 k-points) to 12 s (bands at 153 k-points) on 16 vCPUs (AMD EPYC), summing to 31 s.", "BoltzTraP2, band interpolation and Boltzmann transport (6 atoms, 6 bands, 550 irreducible k-points): 11 s on 4 vCPUs (AMD EPYC).", "BoltzTraP2, band interpolation and search for valleys (6 atoms, 6 bands, 550 irreducible k-points): 7 s on 4 vCPUs (AMD EPYC).", "Together these used 9.5 vCPU-minutes."]}}